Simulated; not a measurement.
{"layers_of": "Br", "formula": "Br", "series": "Only the coverage changes.", "face": "Mo₅Si₃(110)", "about": "Part of a network of reactions for the thermal atomic layer deposition of Mo5Si3 on itself. The slab was cut from the crystal at rev-vdW-DF2's lattice (a = 9.661, c = 4.905 Å), and is 6.8 Å thick, with its lowest 39% of atoms held and Si outermost. In rev-vdW-DF2 it had the lowest surface energy of 18 endings of 3 low-index faces that aren't polar, each in its smallest cell, at chemical potentials midway between those of the film's equilibria with its two neighbouring solids. In rev-vdW-DF2's tests of this slab with Cl, CO and an adatom, a finer k-mesh than the energies' moved an energy of adsorption by up to 0.01 eV (0.7%), a wider cell (where the site was the same) by 0.010 eV (0.5%), and more held layers by 0.11 eV (5.8%), where the percentages are of those energies' mean size.", "method": "Plane-wave PAW DFT in our DFT code. rev-vdW-DF2 made the structures and vibrations, from starts that learned potentials proposed, and r²SCAN+rVV10, optB88-vdW and RPBE are single points on those structures. optB88-vdW is close kin to rev-vdW-DF2, so their agreement shows little. RPBE has no dispersion, so it binds large fragments too weakly, to the slab and to each other. A star marks what is adsorbed. Energies are electronic, with no zero-point energy unless they say so. PET-MAD ran with D3 dispersion. The slab is Mo30Si24, with its lowest 21 atoms held, in a cell of 1.01 nm² by 22.5 Å, with a dipole correction. Its k-mesh is 2×2 shifted for structures and 3×3 for energies, which are extrapolated from a Gaussian smearing of 0.2 eV. Each energy had a search for lower electronic states. rev-vdW-DF2's also tested for a magnet, and the other methods have spin only where it found one. Each layer is the lowest that was found with every copy whole and touching the slab, and with no atom of the slab over about 1.8 Å from its site. It has to repeat with the cell, so an order that doesn't fit is missed. Copies may not come within bonding distance, of about 1.25 single bonds, except by metal, Si or B atoms, or as bare P. Nothing here tests a layer against breaking up, or against a compound of the film.", "known_errors": ["Against 9 binding energies of H, O and small molecules on Ru, Rh and Ir, derived from measurements, the mean absolute error was 0.33 eV (29% of the mean size) in rev-vdW-DF2, 0.49 (43%) in r²SCAN+rVV10, 0.33 (29%) in optB88-vdW and 0.29 (25%) in RPBE. In rev-vdW-DF2, all of them were too strong. RPBE's error is mostly that of NH₃ and two alkanes, which it binds too weakly or not at all. In rev-vdW-DF2, 7 differences between them of over 0.2 eV (0.61 on average) were 25% off, and 100% had the right sign. So rev-vdW-DF2 missed our pass mark (0.2 eV and 25%, with differences under 50% off and 85% right in sign). Trends between faces are barely tested. No measured case had a halogen, a precursor or a large ligand, or was on Mo or a compound.", "Against the 7 densest layers seen in vacuum on Ru and Rh, the mean absolute error was 0.10 of a layer (17% of the mean size) in rev-vdW-DF2, 0.14 (23%) in r²SCAN+rVV10, 0.10 (17%) in optB88-vdW and 0.08 (14%) in RPBE. Ours end where one more molecule binds by under 30 kT, partly at assumed temperatures, and Cl's and Br's were 56% and 31% too dense in rev-vdW-DF2, though slow sticking may limit the measured ones. Against 2 measured falls of binding with coverage on Ru, the mean absolute error was 0.18 eV (41% of the mean size) in rev-vdW-DF2, 0.15 (34%) in r²SCAN+rVV10, 0.18 (40%) in optB88-vdW and 0.07 (16%) in RPBE. So rev-vdW-DF2 met our pass mark (20% in the layers, and 0.2 eV and 50% in the falls). No measured case was of a large ligand, or on Mo or a compound.", "For 42 random fragments and faces, a search twice as long from another seed differed by 0.010 eV a copy on average over 216 counts (4% of their mean change with coverage), and 0.24 at worst, where no atom of the slab had moved by over 0.8 Å. Where one had, it was 0.037 eV a copy on average over 69 counts (11% of their mean change with coverage), and 0.23 at worst.", "In 54 random cases with no spin in the narrower cells, VASP's r²SCAN+rVV10 gave the changes in a copy's mean energy with coverage within 0.011 eV of this program's on average (2.4% of their mean size), and 0.05 eV at worst."], "search": "At each count the learned potential PET-MAD began 64 to 80 relaxations, of ordered and random arrangements and of changes to the lowest. Another learned potential also ranked the lowest, with short anneals. DFT relaxed up to 4 of each count, and a lower one may exist.", "reaction": "½ Br2(g) → Br*", "how_to_read": "A further copy's energy is the mean for those added since the row before. Structures have z from the clean slab's highest atom. Only the last listed copy vibrates, with everything else still, and it needn't be a typical one.", "clean_face_in_rev-vdW-DF2": {"sides_Å": [[10.04, 0.0], [-0.74, 10.01]], "repeats_of_its_smallest_cell": 3, "work_function_eV": 4.92, "highest_atoms_Å": "Mo 1.76 9.10 -2.03; Mo 5.35 5.76 -2.03; Mo 8.95 2.43 -2.03; Mo 5.74 2.58 -2.03; Mo 8.59 9.25 -2.03; Mo 2.15 5.92 -2.03; Si 4.12 0.83 -0.90; Si 6.97 7.51 -0.90; Si 0.53 4.17 -0.90; Mo 3.24 3.49 -1.02; Mo 6.84 0.16 -1.02; Mo -0.35 6.83 -1.02; Mo 1.40 1.51 -1.02; Mo 4.26 8.19 -1.02; Mo 7.85 4.85 -1.02; Si 0.16 9.18 0.00; Si 3.75 5.84 0.00; Si 7.34 2.50 0.00; Si 1.95 7.51 0.00; Si 5.55 4.17 0.00; Si 9.14 0.83 0.00"}, "layers": [{"copies": 1, "per_nm²": 1.0, "each_further_copy_eV": {"rev-vdW-DF2": -2.23, "r²SCAN+rVV10": -2.39, "optB88-vdW": -2.25, "RPBE": -1.78, "range": "0.61 eV, 28% of their mean size (0.16 eV without RPBE)", "signs": "agree"}, "in_rev-vdW-DF2": {"copies_by_their_bonds": {"Br to 2 Mo": 1}, "bonds_to_the_slab_Å": {"Br–Mo": "2.63"}, "mean_bader_charge_e": -0.46, "work_function_eV": 4.93, "largest_move_of_a_slab_atom_Å": 0.13, "the_last_copy's_wavenumbers_cm-1": "54 108 170", "structure_Å": "Br 5.92 -0.84 1.36"}}, {"copies": 2, "per_nm²": 2.0, "each_further_copy_eV": {"rev-vdW-DF2": -2.19, "r²SCAN+rVV10": -2.34, "optB88-vdW": -2.21, "RPBE": -1.72, "range": "0.62 eV, 29% of their mean size (0.15 eV without RPBE)", "signs": "agree"}, "mean_of_all_copies_eV": {"rev-vdW-DF2": -2.21, "r²SCAN+rVV10": -2.37, "optB88-vdW": -2.23, "RPBE": -1.75}, "in_rev-vdW-DF2": {"copies_by_their_bonds": {"Br to 2 Mo": 2}, "bonds_to_the_slab_Å": {"Br–Mo": "2.63"}, "to_the_nearest_other_copy_Å": "4.91", "mean_bader_charge_e": -0.45, "work_function_eV": 4.94, "largest_move_of_a_slab_atom_Å": 0.16, "the_last_copy's_wavenumbers_cm-1": "54 107 169", "structure_Å": "Br 8.77 5.84 1.37; Br 2.33 2.50 1.37"}}, {"copies": 3, "per_nm²": 3.0, "each_further_copy_eV": {"rev-vdW-DF2": -2.13, "r²SCAN+rVV10": -2.29, "optB88-vdW": -2.15, "RPBE": -1.66, "range": "0.63 eV, 31% of their mean size (0.16 eV without RPBE)", "signs": "agree"}, "mean_of_all_copies_eV": {"rev-vdW-DF2": -2.18, "r²SCAN+rVV10": -2.34, "optB88-vdW": -2.2, "RPBE": -1.72}, "in_rev-vdW-DF2": {"copies_by_their_bonds": {"Br to 2 Mo": 3}, "bonds_to_the_slab_Å": {"Br–Mo": "2.63 to 2.64"}, "to_the_nearest_other_copy_Å": "4.90", "mean_bader_charge_e": -0.45, "work_function_eV": 4.94, "largest_move_of_a_slab_atom_Å": 0.15, "the_last_copy's_wavenumbers_cm-1": "56 107 169", "structure_Å": "Br 8.77 5.84 1.37; Br 5.18 9.18 1.37; Br 2.32 2.50 1.37"}}, {"copies": 5, "per_nm²": 5.0, "each_further_copy_eV": {"rev-vdW-DF2": -1.63, "r²SCAN+rVV10": -1.77, "optB88-vdW": -1.65, "RPBE": -1.27, "range": "0.50 eV, 32% of their mean size (0.14 eV without RPBE)", "signs": "agree"}, "mean_of_all_copies_eV": {"rev-vdW-DF2": -1.96, "r²SCAN+rVV10": -2.11, "optB88-vdW": -1.98, "RPBE": -1.54}, "in_rev-vdW-DF2": {"copies_by_their_bonds": {"Br to 2 Mo": 3, "Br to 1 Si": 2}, "bonds_to_the_slab_Å": {"Br–Mo": "2.62 to 2.64", "Br–Si": "2.30"}, "to_the_nearest_other_copy_Å": "3.77 to 4.84", "mean_bader_charge_e": -0.49, "work_function_eV": 5.23, "largest_move_of_a_slab_atom_Å": 0.17, "the_last_copy_is_bonded": "Br to 2 Mo", "the_last_copy's_wavenumbers_cm-1": "54 104 168", "structure_Å": "Br 1.95 7.51 2.42; Br 8.81 5.80 1.33; Br 5.13 9.22 1.33; Br 7.34 2.50 2.42; Br 2.32 2.50 1.36"}}, {"copies": 6, "per_nm²": 6.0, "each_further_copy_eV": {"rev-vdW-DF2": -1.54, "r²SCAN+rVV10": -1.66, "optB88-vdW": -1.58, "RPBE": -1.18, "range": "0.48 eV, 32% of their mean size (0.12 eV without RPBE)", "signs": "agree"}, "mean_of_all_copies_eV": {"rev-vdW-DF2": -1.89, "r²SCAN+rVV10": -2.04, "optB88-vdW": -1.91, "RPBE": -1.48}, "in_rev-vdW-DF2": {"copies_by_their_bonds": {"Br to 2 Mo": 3, "Br to 1 Si": 3}, "bonds_to_the_slab_Å": {"Br–Mo": "2.62", "Br–Si": "2.30"}, "to_the_nearest_other_copy_Å": "3.79", "mean_bader_charge_e": -0.5, "work_function_eV": 5.34, "largest_move_of_a_slab_atom_Å": 0.17, "the_last_copy_is_bonded": "Br to 1 Si", "the_last_copy's_wavenumbers_cm-1": "34 68 181", "structure_Å": "Br 8.77 5.84 1.33; Br 7.35 2.50 2.43; Br 2.32 2.50 1.33; Br 5.17 9.18 1.33; Br 0.16 9.17 2.43; Br 3.75 5.84 2.43"}}, {"copies": 7, "per_nm²": 7.0, "each_further_copy_eV": {"rev-vdW-DF2": -1.23, "r²SCAN+rVV10": -1.36, "optB88-vdW": -1.22, "RPBE": -0.67, "range": "0.69 eV, 62% of their mean size (0.14 eV without RPBE)", "signs": "agree"}, "mean_of_all_copies_eV": {"rev-vdW-DF2": -1.8, "r²SCAN+rVV10": -1.94, "optB88-vdW": -1.82, "RPBE": -1.37}, "in_rev-vdW-DF2": {"copies_by_their_bonds": {"Br to 1 Si": 4, "Br to 2 Mo": 3}, "bonds_to_the_slab_Å": {"Br–Mo": "2.61 to 2.63", "Br–Si": "2.32"}, "to_the_nearest_other_copy_Å": "3.52 to 3.92", "mean_bader_charge_e": -0.49, "work_function_eV": 5.27, "largest_move_of_a_slab_atom_Å": 0.18, "the_last_copy_is_bonded": "Br to 1 Si", "the_last_copy's_wavenumbers_cm-1": "48 79 173", "structure_Å": "Br 8.81 5.80 1.33; Br 9.32 0.24 2.36; Br 4.35 5.71 2.36; Br 2.28 2.54 1.33; Br 5.18 9.18 1.28; Br 6.74 2.64 2.36; Br 1.77 8.10 2.36"}}, {"copies": 8, "per_nm²": 8.0, "each_further_copy_eV": {"rev-vdW-DF2": -0.61, "r²SCAN+rVV10": -0.67, "optB88-vdW": -0.61, "RPBE": 0.14, "range": "0.81 eV, 160% of their mean size (0.06 eV without RPBE)", "signs": "differ, but only by RPBE's"}, "mean_of_all_copies_eV": {"rev-vdW-DF2": -1.65, "r²SCAN+rVV10": -1.78, "optB88-vdW": -1.66, "RPBE": -1.18}, "in_rev-vdW-DF2": {"copies_by_their_bonds": {"Br to 1 Si": 5, "Br to 2 Mo and 1 Si": 2, "Br to 2 Mo": 1}, "bonds_to_the_slab_Å": {"Br–Mo": "2.61 to 2.66", "Br–Si": "2.31 to 2.83"}, "to_the_nearest_other_copy_Å": "3.31 to 3.77", "mean_bader_charge_e": -0.5, "work_function_eV": 5.29, "largest_move_of_a_slab_atom_Å": 0.21, "the_last_copy_is_bonded": "Br to 1 Si", "the_last_copy's_wavenumbers_cm-1": "51 78 176", "structure_Å": "Br 8.77 5.84 1.30; Br 5.33 4.71 2.36; Br 4.12 0.84 1.67; Br 5.77 8.62 1.17; Br 1.72 3.06 1.16; Br 7.90 2.33 2.36; Br 2.17 6.97 2.36; Br 10.39 -0.66 2.36"}}, {"copies": 9, "per_nm²": 9.0, "each_further_copy_eV": {"rev-vdW-DF2": -0.27, "r²SCAN+rVV10": -0.39, "optB88-vdW": -0.18, "RPBE": 0.58, "range": "0.97 eV, 273% of their mean size (0.21 eV without RPBE)", "signs": "differ, but only by RPBE's"}, "mean_of_all_copies_eV": {"rev-vdW-DF2": -1.5, "r²SCAN+rVV10": -1.63, "optB88-vdW": -1.5, "RPBE": -0.98}, "in_rev-vdW-DF2": {"copies_by_their_bonds": {"Br to 1 Si": 2, "Br to 2 Si": 2, "Br to 2 Mo": 2, "Br to 1 Mo and 1 Si": 2, "Br to 2 Mo and 1 Si": 1}, "bonds_to_the_slab_Å": {"Br–Mo": "2.60 to 2.76", "Br–Si": "2.33 to 2.72"}, "to_the_nearest_other_copy_Å": "3.29 to 3.53", "mean_bader_charge_e": -0.47, "work_function_eV": 5.21, "largest_move_of_a_slab_atom_Å": 0.28, "the_last_copy_is_bonded": "Br to 2 Mo and 1 Si", "the_last_copy's_wavenumbers_cm-1": "121 128 165", "structure_Å": "Br 9.05 0.25 2.39; Br 4.32 5.98 2.39; Br 1.64 9.28 2.12; Br 5.55 2.69 2.12; Br 2.16 2.65 1.27; Br 0.90 6.09 1.64; Br 5.12 9.23 1.26; Br 8.69 3.66 1.64; Br 7.78 6.76 0.97"}}, {"copies": 10, "per_nm²": 9.9, "mean_of_all_copies_eV": {"rev-vdW-DF2": -1.28, "r²SCAN+rVV10": -1.38, "optB88-vdW": -1.28, "RPBE": -0.75}, "in_rev-vdW-DF2": {"copies_by_their_bonds": {"Br to 1 Si": 3, "Br to 2 Mo": 2, "Br to 2 Si": 2, "Br to 1 Mo and 1 Si": 2, "Br to 2 Mo and 1 Si": 1}, "bonds_to_the_slab_Å": {"Br–Mo": "2.53 to 2.75", "Br–Si": "2.33 to 2.88"}, "to_the_nearest_other_copy_Å": "3.01 to 3.36", "mean_bader_charge_e": -0.49, "work_function_eV": 5.19, "largest_move_of_a_slab_atom_Å": 1.16, "the_last_copy_is_bonded": "Br to 1 Si", "the_last_copy's_wavenumbers_cm-1": "95 106 152", "structure_Å": "Br 9.38 1.24 2.45; Br 5.29 9.14 1.28; Br 1.40 3.37 0.88; Br 6.67 2.77 2.28; Br 5.20 5.80 2.13; Br 8.76 5.29 1.30; Br 1.67 9.72 2.94; Br 3.94 1.75 1.11; Br 9.07 8.28 1.36; Br 1.88 6.44 2.30"}}, {"copies": 11, "per_nm²": 10.9, "mean_of_all_copies_eV": {"rev-vdW-DF2": -1.06, "r²SCAN+rVV10": -1.15, "optB88-vdW": -1.07, "RPBE": -0.5}, "in_rev-vdW-DF2": {"copies_by_their_bonds": {"Br to 1 Si": 4, "Br to 1 Mo and 1 Si": 2, "Br to 1 Mo": 2, "Br to 2 Mo and 1 Si": 2, "Br to 2 Mo": 1}, "bonds_to_the_slab_Å": {"Br–Mo": "2.57 to 2.77", "Br–Si": "2.29 to 2.38"}, "to_the_nearest_other_copy_Å": "2.89 to 3.27", "mean_bader_charge_e": -0.49, "work_function_eV": 5.45, "largest_move_of_a_slab_atom_Å": 1.12, "the_last_copy_is_bonded": "Br to 1 Mo and 1 Si", "the_last_copy's_wavenumbers_cm-1": "109 148 204", "structure_Å": "Br 1.82 6.39 2.33; Br 8.77 5.84 1.19; Br 5.67 5.29 2.33; Br 6.52 1.28 1.44; Br 3.69 9.02 1.91; Br 8.68 8.61 2.94; Br 6.23 8.20 0.79; Br 3.81 2.67 1.90; Br 1.27 3.48 0.79; Br 8.85 3.07 2.94; Br 1.72 0.38 1.44"}}], "denser_layers": "The search stopped once further copies bound over 3.5 eV more weakly than a lone one on PET-MAD. The last rows may lie past any real saturation.", "lower_structures": ["In rev-vdW-DF2, with 11 in the cell, a start in which a copy rose out of contact with the slab ended 0.94 eV a cell lower, so that layer is at best metastable."], "whether_the_methods_agree_on_further_copies": {"margin_eV": 0.05, "on_each_member's_sign": {"agree": 6, "disagree": 2}, "on_each_pair's_order": {"agree": 27, "disagree": 0, "too_close_to_tell": 1}}, "doubts": ["Some of these results are doubtful; see the notes after them."], "notes_on_the_results": {"doubts": ["With 10, 11 in the cell, atoms of the slab move by up to 1.2 Å, which the listed structures don't show. So those energies include a lifting of atoms or a rebuilding of the face, which wasn't searched for itself. They can lie several eV a cell above the lowest, so no further copy's energy is listed between such a row and the next."]}, "run_times": ["a search for a fragment's layers with the learned potential PET-MAD (65 atoms): 2,722 s on 16 vCPUs (Intel Xeon).", "anneals by molecular dynamics, and relaxations with a learned potential, and not DFT, 10 runs (55 to 65 atoms): 78 to 143 s each on one shared H100.", "relaxations with a learned potential, and not DFT, 10 runs (55 to 65 atoms): 1 to 2 s each on one shared H100.", "rev-vdW-DF2 relaxation of a slab in our DFT code, 37 runs (54 to 65 atoms): 20 to 262 s each on 16 vCPUs (AMD EPYC, Intel Xeon).", "rev-vdW-DF2 single point on a slab in our DFT code, with a search for lower electronic states, 12 runs (54 to 65 atoms): 14 to 490 s each on 16 vCPUs (AMD EPYC, Intel Xeon).", "r²SCAN+rVV10 single point on a slab in our DFT code, with a search for lower electronic states, 11 runs (54 to 65 atoms): 59 to 165 s each on 16 vCPUs (AMD EPYC, Intel Xeon).", "optB88-vdW single point on a slab in our DFT code, with a search for lower electronic states, 11 runs (54 to 65 atoms): 19 to 61 s each on 16 vCPUs (AMD EPYC, Intel Xeon).", "RPBE single point on a slab in our DFT code, with a search for lower electronic states, 11 runs (54 to 65 atoms): 16 to 63 s each on 16 vCPUs (AMD EPYC, Intel Xeon).", "rev-vdW-DF2 force constants of an adsorbate by finite differences in our DFT code, 10 runs (55 to 65 atoms): 54 to 434 s each on 16 vCPUs (AMD EPYC, Intel Xeon)."]}